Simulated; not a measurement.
{"formula": "La8Cu7O19", "space_group": "C2/c", "property": "pair of antisites", "of": {"defect": "Cu and La on each other's sites", "charge": 0}, "method": {"name": "r²SCAN supercell, relaxed in a fixed cell", "program": "dft", "known_error": "It wasn't checked against measurement; in our tests larger cells changed it by up to 0.52 eV, and may change it by more where the two atoms aren't neighbours or leave their sites."}, "notes": ["Only the neutral defect was calculated, though in a crystal with a gap a charged one may cost less.", "An element's sites are numbered in the order in which the structure lists them.", "The remaining notes are on the crystal's structure and ground state.", "r²SCAN can choose the wrong magnetic order, or give one to a crystal that really has none."], "caution": "The crystal's structure or ground state is in some doubt; see the notes after the results.", "values": {"energy_to_exchange_two_nearby_atoms_eV": null}, "structure": {"cell": {"a": 13.846, "b": 3.76, "c": 34.525, "beta": 99.69}, "sites": [["La", "8f", 0.0531, 0.0063, 0.4233], ["La", "8f", 0.0635, 0.0302, 0.6824], ["La", "8f", 0.1822, 0.0235, 0.7884], ["La", "8f", 0.1989, 0.4542, 0.1066], ["Cu", "4e", 0, 0.4738, 0.25], ["Cu", "8f", 0.0873, 0.3712, 0.5228], ["Cu", "8f", 0.1202, 0.478, 0.3581], ["Cu", "8f", 0.2347, 0.495, 0.9692], ["O", "4e", 0, 0.9735, 0.25], ["O", "8f", 0.0455, 0.445, 0.1282], ["O", "8f", 0.0487, 0.4736, 0.97], ["O", "8f", 0.062, 0.4758, 0.3036], ["O", "8f", 0.1124, 0.0644, 0.5682], ["O", "8f", 0.1205, 0.0228, 0.8579], ["O", "8f", 0.1623, 0.4628, 0.2306], ["O", "8f", 0.1787, 0.4918, 0.4137], ["O", "8f", 0.2213, 0.0396, 0.6646], ["O", "8f", 0.2364, 0.4944, 0.5276]], "relaxed_in": "r²SCAN", "starting_structure": "a calculated one from the Materials Project"}, "ground_state": {"method": "r²SCAN", "program": "dft", "energy_above_hull_meV_per_atom": 31, "magnetic_order": "antiferromagnetic"}, "notes_on_the_results": {"notes": ["Its energy isn't settled. The relaxation of its likeliest form didn't finish, and that may lie lower than the rest. A pair that lies 4.14 eV above the cheapest fails a check. Of the 208 atoms over 5.1 Å away, it moves 3 by more than the 0.5 Å that is allowed. The largest such move is O's 0.59 Å, so the supercell may be too small for it, or the crystal unstable. It changes the moments of atoms over 5.1 Å away by up to 0.3 μB, so the supercell has left the crystal's magnetic state. In a supercell of 272 atoms that repeats every 8.9 Å, the calculation gave 1.49 eV for the exchange of Cu2–La4 (3.11 Å). Relaxed again without the swap, the supercell stays 0.08 eV above the undistorted crystal, so the swap is set against the undistorted one, with only 0.05 eV taken off for that. A lone swap's energy in this crystal may be very different, so nothing here counts as a value. A learned potential (PET-OMat) gave DFT its first guess.", "The remaining notes are on the crystal's structure and ground state.", "Without a U, the gap in r²SCAN of a compound with moments on an open d shell can be several times too narrow."]}, "run_times": {"this_property": ["Choice of a supercell, 2 runs: 1 s each on 16 vCPUs.", "The learned potential PET-OMat, relaxations of a supercell with an antisite pair, 2 runs (272 atoms): 7.4 min (2 defect positions) and 30 min (68 defect positions) on 16 vCPUs (AMD EPYC).", "r²SCAN relaxation in a fixed cell, unfinished, 2 runs (272 atoms, 6 k-points, spin-polarised): 6.8 h each on 32 vCPUs (AMD EPYC).", "r²SCAN relaxation in a fixed cell, 22 runs (272 atoms, 6 k-points, spin-polarised): from 12 min (5 steps) to 53 min (24 steps) on 32 vCPUs, summing to 10 h.", "r²SCAN single point, 33 runs (spin-polarised): from 2.8 min (136 atoms, 12 k-points) to 20 min (272 atoms, 6 k-points) on 16 vCPUs (AMD EPYC), summing to 8.6 h.", "r²SCAN single point, 27 runs (272 atoms, spin-polarised): from 7.5 min (6 k-points) to 19 min (18 k-points) on 32 vCPUs, summing to 4.4 h.", "r²SCAN single point, 6 runs (272 atoms, 18 k-points, spin-polarised): 16 to 32 min each on 32 vCPUs (Intel Xeon), summing to 2.4 h.", "r²SCAN single point, 11 runs (272 atoms, 6 k-points, spin-polarised): 12 to 17 min each on 16 vCPUs (AMD EPYC), summing to 2.5 h.", "r²SCAN relaxation in a fixed cell, 6 runs (272 atoms, 6 k-points, spin-polarised): from 11 min (6 steps) to 25 min (12 steps) on 32 vCPUs (AMD EPYC), summing to 1.8 h.", "Together these used 1225 vCPU-hours.", "Its runs, timed or not, include those on the perfect crystal."]}}